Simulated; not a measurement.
{"formula": "K2InGa3I6", "space_group": "C2/m", "property": "relaxed structure and formation energy", "method": {"name": "r²SCAN+rVV10", "program": "our DFT code"}, "notes": ["A learned potential took the relaxation's first steps, and DFT finished it. No distortion of lower symmetry was looked for, except any that an order of spins or orbitals brings, so the crystal may be unstable against one.", "The values with spin–orbit coupling rest on a further run, with no atom moved. All the others leave it out. In our tests on six compounds, our DFT code and VASP differed by 0.01 eV per atom on average in the coupling's effect on the formation energy.", "The hull is built from a list of measured and predicted phases of these elements, in the same method. Most of those were relaxed by a learned potential and then loosely by DFT, which in a few left the potential's cell as it was.", "A label such as Ga1 counts that element's sites, in the structure's order.", "The formation energy is relative to bcc K, fcc In, α-Ga and solid I₂.", "Our list of phases has no other structure of this formula, so none was compared.", "The gap of a halide in r²SCAN+rVV10 is typically 25 to 35% too narrow, by our tests."], "structure": {"cell": {"a": 20.865, "b": 4.754, "c": 9.584, "beta": 103.91}, "sites": [["K", "4i", 0.3344, 0, 0.6675], ["In", "2a", 0, 0, 0], ["Ga", "2c", 0, 0, 0.5], ["Ga", "4i", 0.3319, 0, 0.1661], ["I", "4i", 0.1633, 0, 0.5935], ["I", "4i", 0.1703, 0, 0.074], ["I", "4i", 0.4958, 0, 0.2589]], "relaxed_in": "r²SCAN+rVV10", "before_relaxation": {"source": "a calculated one from the Alexandria database", "space_group": "C2/m", "cell": {"a": 21.262, "b": 4.859, "c": 9.764, "beta": 103.66}, "sites": [["K", "4i", 0.3343, 0, 0.6699], ["In", "2a", 0, 0, 0], ["Ga", "2c", 0, 0, 0.5], ["Ga", "4i", 0.3319, 0, 0.1679], ["I", "4i", 0.1627, 0, 0.5919], ["I", "4i", 0.1699, 0, 0.0705], ["I", "4i", 0.4954, 0, 0.2582]]}}, "values": {"formation_energy_eV_per_atom": -0.761, "energy_above_hull_meV_per_atom": 116, "cohesive_energy_eV_per_atom": 2.62, "band_gap_eV": 2.06, "gap_is_direct": false, "least_direct_gap_eV": 2.09, "density_g_per_cm3": 4.19, "volume_Å3_per_atom": 38.45, "magnetic_order": "none", "formation_energy_with_spin_orbit_eV_per_atom": -0.747, "band_gap_with_spin_orbit_eV": 2.01, "least_direct_gap_with_spin_orbit_eV": 2.03, "dimensions_of_bonding": 3, "is_polar": false, "nearest_neighbours_Å": {"Ga–I": 3.27, "K–I": 3.44, "In–I": 3.45}, "neighbours": {"K": "6 I at 3.44 to 3.47 Å [KI₆ octahedron, angles 87 to 93°]", "In": "6 I at 3.45 Å [InI₆ octahedron, angles 87 to 93°]", "Ga1 and Ga2": "6 I at 3.27 to 3.32 Å [GaI₆ octahedron]", "I1": "3 Ga (2 at 3.30 and 1 at 3.31 Å) and 3 K (2 at 3.46 and 1 at 3.47 Å)", "I2": "3 Ga (1 at 3.27 and 2 at 3.30 Å), 2 K at 3.45 Å and 1 In at 3.45 Å", "I3": "3 Ga (2 at 3.30 and 1 at 3.32 Å), 1 K at 3.44 Å and 2 In at 3.45 Å"}, "lowest_mixture_of_other_formulas": [{"formula": "KGaI3", "space_group": "P2_1/c", "share_of_atoms": 0.625, "formation_energy_eV_per_atom": -1.038, "structure_is_from": "OQMD"}, {"formula": "InI", "space_group": "Cmcm", "share_of_atoms": 0.167, "formation_energy_eV_per_atom": -0.522, "structure_is_from": "the Materials Project"}, {"formula": "Ga", "share_of_atoms": 0.125}, {"formula": "KI", "space_group": "Fm-3m", "share_of_atoms": 0.083, "formation_energy_eV_per_atom": -1.693, "structure_is_from": "the Materials Project"}], "energy_above_that_mixture_meV_per_atom": 116}, "notes_on_the_results": {"notes": ["Through its 6 I, In shares edges with 2 In and 6 Ga, and corners with 6 Ga. Through its 6 I, Ga1 shares edges with 2 In and 6 Ga, and corners with 4 In. Through its 6 I, Ga2 shares edges with 2 In and 6 Ga, and a corner with 1 In. That count leaves out K.", "No moments survive from a start with parallel spins.", "The band gap is indirect, from the zone-boundary point k = (1, 0, 0) to the zone-boundary point k = (0.5, 0.5, 0). The least direct gap lies at the zone-boundary point k = (0.5, 0.5, 0). Here k is in the reciprocal axes of the conventional cell."], "on_the_method": {"known_error": "On compounds with a large volume per atom in our tests, it missed measured formation enthalpies by 0.06 eV per atom and volumes by 1.7% on average. Its competing phases and elements may have used any of our builds. Put on one zero, their energies agreed within 0.13 meV per atom in nine of ten, but about one magnetic run in fifty ended in another state."}}, "run_times": {"relaxation_and_ground_state": ["The learned potential PET-MAD, first guess at the structure, which DFT may not use (12 atoms): 9 s on 4 vCPUs (Intel Xeon).", "Our DFT code, r²SCAN+rVV10 single point, 2 runs (12 atoms): 13 s (15 k-points) and 23 s (24 k-points, spin-polarised) on 4 vCPUs (Intel Xeon).", "Our DFT code, r²SCAN+rVV10 relaxation, 2 runs (12 atoms): 14 s (96 k-points, 3 steps) and 16 s (24 k-points, 7 steps) on 16 vCPUs (Intel Xeon).", "Our DFT code, r²SCAN+rVV10 single point with band energies, 3 runs (12 atoms, 24 k-points): from 10 s (bands at 45 k-points) to 15 s (bands at 74 k-points) on 16 vCPUs (Intel Xeon), summing to 36 s.", "Our DFT code, r²SCAN+rVV10+SOC single point with band energies (12 atoms, 15 k-points, bands at 10 k-points): 14 s on 16 vCPUs (Intel Xeon).", "Together these used 24 vCPU-minutes."]}}